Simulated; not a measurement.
{"formula": "PtTeSe", "space_group": "P2_1/m", "property": "one free layer's structure and bands, and the energy to peel it off the crystal", "method": {"name": "r²SCAN+rVV10, with HSE06 for the gap that is marked so", "program": "dft", "known_error": "In our tests its exfoliation energies lay within the wide scatter of measurements for three crystals and 35% under the one measurement for a fourth, the gaps of 11 monolayers were on average a fifth narrower than tunnelling spectra give on a substrate (which itself narrows them), and the ionisation energies of three dichalcogenides were within 0.15 eV of the usual values on a substrate, so that with the narrow gaps their affinities came out 0.4 to 0.6 eV too large, while wide-gap BN's ionisation energy was 1.5 eV too small. Those tests were all without HSE06."}, "notes": ["Energies are for each Å² that the layer has in the crystal.", "X lies along the layer's a, and Y along its b.", "The layer's other figures leave out spin–orbit coupling.", "The shortest contact between the crystal's layers is Te–Se.", "The layer was relaxed with about 14 Å of vacuum between its images, keeping its symmetry, and wasn't tested for distortions or unstable vibrations. Its cell is converged to about 0.3% by its stress, with any steps made between relaxations in fixed cells.", "The space group and the ground state are the bulk crystal's, as are the sizes of the errors in the later notes, though their warnings about the method hold for the layer too."], "caution": "Some of these results are doubtful; see the notes after them.", "structure": {"free_layer": {"layer_group_in_its_standard_setting": "p2_1/m11", "cell": {"a": 3.823, "b": 6.612, "gamma": 90.0}, "columns": ["element", "x", "y", "height_Å"], "atoms": [["Pt", 0.75, 0.2421, -0.007], ["Pt", 0.25, 0.7579, 0.007], ["Te", 0.75, 0.5836, -1.409], ["Te", 0.25, 0.4164, 1.409], ["Se", 0.25, 0.083, -1.329], ["Se", 0.75, 0.917, 1.329]], "relaxed_in": "r²SCAN+rVV10"}, "bulk_crystal": {"cell": {"a": 5.243, "b": 3.901, "c": 6.735, "beta": 90.54}, "sites": [["Pt", "2e", 0.0052, 0.25, 0.2417], ["Te", "2e", 0.2576, 0.25, 0.5886], ["Se", "2e", 0.7514, 0.25, 0.9178]], "relaxed_in": "r²SCAN+rVV10", "starting_structure": "a calculated one from the Alexandria database"}}, "values": {"exfoliation_energy_meV_per_Å2": 22.5, "exfoliation_energy_meV_per_atom": 98, "exfoliation_energy_from_a_better_stacking_meV_per_Å2": 23.5, "layer_band_gap_eV": 1.02, "layer_gap_is_direct": false, "layer_least_direct_gap_eV": 1.41, "layer_valence_top_at": "Γ", "layer_conduction_bottom_at": "Y", "layer_band_gap_hse06_eV": 1.31, "layer_band_gap_with_spin_orbit_eV": 0.77, "layer_ionisation_energy_eV": 5.35, "layer_electron_affinity_eV": 4.33, "layer_magnetic_order": "none", "layer_thickness_between_outermost_nuclei_Å": 2.82, "layer_strain_when_freed_percent": {"least": -2.0, "greatest": -1.8}, "layer_spacing_in_the_crystal_Å": 5.24, "shortest_contact_between_layers_Å": 3.39}, "ground_state": {"method": "r²SCAN+rVV10", "program": "dft", "energy_above_hull_meV_per_atom": 19, "magnetic_order": "none"}, "notes_on_the_results": {"notes": ["By an estimate from runs of rigid layers, the crystal would gain 1.0 meV/Å² by sliding its layers to another stacking.", "Where the edges lie is less sure than the gap, since other valleys may come close.", "In HSE06, by the DFT code, at the same positions and without spin–orbit coupling, the layer's gap is 1.31 eV, indirect by 0.49 eV. The crystal's gap in HSE06 is zero.", "In the DFT code's r²SCAN+rVV10, the layer's gap is 0.77 eV with spin–orbit coupling and 1.02 eV without."]}, "run_times": {"this_property": ["r²SCAN+rVV10 single point, 11 runs (6 atoms, 1,638 k-points): 17 to 36 s each on 16 vCPUs (AMD EPYC), summing to 4.5 min.", "r²SCAN+rVV10 single point, 3 runs (6 atoms, cell with vacuum): from 8 s (24 k-points) to 21 s (126 k-points) on 4 vCPUs (AMD EPYC), summing to 37 s.", "r²SCAN+rVV10 relaxation in a fixed cell, 4 runs (6 atoms, 126 k-points, cell with vacuum): from 13 s (5 steps) to 14 s (6 steps) on 16 vCPUs (AMD EPYC), summing to 55 s.", "r²SCAN+rVV10 single point with band energies, 6 runs (6 atoms, 24 k-points, cell with vacuum): from 11 s (bands at 17 k-points) to 23 s (bands at 51 k-points) on 4 vCPUs (AMD EPYC), summing to 1.8 min.", "HSE06 single point with band energies (6 atoms, 32 k-points, bands at 4 k-points, cell with vacuum): 20 s on 32 vCPUs (AMD EPYC).", "HSE06 single point with band energies (6 atoms, 120 k-points, bands at 9 k-points): 24 s on 16 vCPUs (AMD EPYC).", "HSE06 single point (6 atoms, 120 k-points): 18 s on 16 vCPUs (AMD EPYC).", "r²SCAN+rVV10+SOC single point with band energies, 2 runs (6 atoms, 16 k-points, cell with vacuum): 8 s (with a search for the band edges over many further k-points) and 14 s (bands at 14 k-points) on 16 vCPUs (AMD EPYC).", "Together these used 2.1 vCPU-hours."]}}